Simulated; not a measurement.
{"formula": "Zr4InAl", "space_group": "C2/m", "property": "electric field gradients and quadrupole couplings", "method": {"name": "r²SCAN", "program": "dft", "known_error": "In our tests on 74 crystals, 83 quadrupole couplings of various elements lay typically 10% from the measured ones, and within 25% four times in five, though small ones can be far off."}, "notes": ["The gradients are for atoms at rest. Vzz is the tensor's principal value of largest size. A coupling is the size of eQVzz/h, for the isotope's tabulated quadrupole moment Q (Stone, IAEA, INDC(NDS)-0833, 2021). A site's number counts its element's sites in the structure's order.", "Spin–orbit coupling is left out, which can move the gradients at and beside In. In our tests it moved some heavy elements' by next to nothing, and Bi's in Bi₂Se₃ by over half."], "caution": "Some of these results are doubtful; see the notes after them.", "values": {"sites": {"Zr1": {"Vzz_1e21_V_per_m2": -4.08, "asymmetry": 0.49, "isotope": "91Zr", "quadrupole_coupling_size_MHz": 17.3, "highest_NQR_line_MHz": 4.99}, "Zr2": {"Vzz_1e21_V_per_m2": -4.03, "asymmetry": 0.37, "isotope": "91Zr", "quadrupole_coupling_size_MHz": 17.1, "highest_NQR_line_MHz": 5.01}, "In": {"Vzz_1e21_V_per_m2": 13.6, "asymmetry": 0.31, "isotope": "115In", "quadrupole_coupling_size_MHz": 254, "highest_NQR_line_MHz": 42.1}, "Al": {"Vzz_1e21_V_per_m2": 2.18, "asymmetry": 0.82, "Vzz_axis": "along b (towards a neighbouring Al)", "isotope": "27Al", "quadrupole_coupling_size_MHz": 7.72, "highest_NQR_line_MHz": 2.1}}}, "structure": {"cell": {"a": 10.572, "b": 3.278, "c": 8.106, "beta": 112.49}, "sites": [["Zr", "4i", 0.3368, 0, 0.1758], ["Zr", "4i", 0.3396, 0, 0.6628], ["In", "2a", 0, 0, 0], ["Al", "2c", 0, 0, 0.5]], "relaxed_in": "r²SCAN", "starting_structure": "a calculated one from the Alexandria database"}, "ground_state": {"method": "r²SCAN", "program": "dft", "energy_above_hull_meV_per_atom": 76, "magnetic_order": "none"}, "notes_on_the_results": {"notes": ["By Löwdin's projections, Al's p orbital along the axis of Vzz holds 0.72 electrons, and the two across it 0.88 each on average. These counts move charge from anions to cations, so they compare only between sites with like neighbours, and to about 0.03 electron. In our tests an imbalance of under 0.2 electron followed the gradient poorly.", "At Zr1, Zr2 and In, a coarser mesh of k-points may change the gradient by up to a quarter, or by 0.04 × 10²¹ V/m² where it is small.", "Where the asymmetry is near 1, Vzz's sign and axis say little."]}, "run_times": {"this_property": ["r²SCAN single point with electric field gradients, 2 runs (6 atoms): 12 s (1,458 k-points) and 23 s (3,200 k-points) on 16 vCPUs (AMD EPYC).", "r²SCAN single point (6 atoms, 800 k-points): 29 s on 4 vCPUs (AMD EPYC).", "Together these used 11 vCPU-minutes."]}}